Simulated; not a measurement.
{"formula": "W2SeS3", "space_group": "Pm", "property": "point defect", "of": {"defect": "V on W's site", "site": ["W", "1b", 0.4943, 0.5, 0.9994]}, "method": {"name": "HSE06 supercell at one k-point, with the atoms held where r²SCAN+rVV10 left them after a search in PBEsol, and corrected for its size", "program": "VASP 6.6.1, with our DFT code for the band gap and the permittivities, our DFT code for the step to the valence-band top, and pydefect 0.10.1 for the correction", "known_error": "Twelve levels of V to Ni in five semiconductors, none an oxide or halide, lay 0.2 eV too near the valence band on average and up to 0.75. Any check of this hybrid's levels against measurement, here or in the notes, used r²SCAN's step from the supercell's highest filled level to the valence-band top. None was repeated with the hybrid's own step, which is used here. That step is calculated in our DFT code, and is taken to be the same in VASP."}, "notes": ["Charges from +1 to −1 were calculated, in a supercell of 48 atoms whose images lie 9.7 Å apart. There, at one mean-value k-point, away from Γ, VASP relaxed 13 defect structures with PBEsol, and then, with r²SCAN+rVV10, the best at each charge that the defect held. A relaxation stops, often at its first step in the second functional, once it is predicted to gain under 4 meV more in the first or 8 meV in the second, and that gain is counted. One that runs out of steps may have up to 50 meV left. The size correction (after Kumagai and Oba) uses a static permittivity of 5.7 to 13.7 by axis. Of two sites it is on the one that is lowest at a charge of +1, by 0.01 eV in PBEsol. Its other charges were started only there, and on another site its levels may differ.", "Where V has a partly filled d or f shell, its levels are less sure, since its structures and spins are r²SCAN's, and a hybrid too can misplace such a shell.", "Only the nearest neighbours are listed, so longer bonds may be left out.", "A shallow level's depth isn't the hybrid's own, since the model takes its mass and permittivity from the study in r²SCAN.", "The remaining notes are on the crystal's structure and ground state.", "The gap in r²SCAN+rVV10 is typically 20 to 30% too narrow, by our tests.", "With spin–orbit coupling a gap in r²SCAN+rVV10 is usually too narrow, so it needn't be nearer the real one than the gap without."], "caution": "The crystal's structure or ground state is in some doubt; see the notes after the results.", "values": {"host_band_gap_eV": 1.54, "stable_charges": [0, -1], "transition_levels": [{"charges": "0/-1", "above_valence_band_eV": 0.1, "below_conduction_band_eV": 1.44, "kind": "shallow acceptor"}]}, "structure": {"cell": {"a": 5.544, "b": 3.204, "c": 7.343, "beta": 120.31}, "sites": [["W", "1a", 0, 0, 0], ["W", "1b", 0.4943, 0.5, 0.9994], ["Se", "1a", 0.8442, 0, 0.2696], ["S", "1a", 0.5032, 0, 0.758], ["S", "1b", -0.0016, 0.5, 0.7539], ["S", "1b", 0.3274, 0.5, 0.2443]], "relaxed_in": "r²SCAN+rVV10", "starting_structure": "a calculated one from the Open Quantum Materials Database"}, "ground_state": {"method": "r²SCAN+rVV10", "program": "our DFT code", "energy_above_hull_meV_per_atom": 3, "magnetic_order": "none"}, "notes_on_the_results": {"notes": ["VASP then ran HSE06 on two of the defect's structures and on the perfect cell, with the atoms held. Those are the states that were stable in r²SCAN or might become so, and the hybrid hasn't tested any other charge. The valence-band top is the perfect cell's highest level, moved by HSE06's own step from its k-point to the true top, and the gap of 1.5 eV is HSE06's by our DFT code. These values leave out spin–orbit coupling, which narrows the ground state's gap by 0.13 eV. The step from the perfect cell's highest filled level to the valence-band top is 0.48 eV, by two HSE06 runs in our DFT code on r²SCAN+rVV10's structures: the perfect supercell at its one k-point, and the crystal's own cell on a k-mesh. Having only one k-point shifts that level, usually downwards through the exact exchange, and counting the step from it cancels that error.", "As the Fermi level rises through the gap, the defect's charge goes from 0 to −1. (0/−1) is shallow: no deeper state of its hole was found, and a hydrogen-like model with a calculated band mass of 0.73 free-electron masses binds it by roughly 0.095 eV. No positive state was found to be stable in the gap.", "Counting from the valence-band top, the study from r²SCAN+rVV10's energies, in the same gap, has (0/−1) shallow, about 0.095 eV from the valence-band top by a hydrogen-like model.", "At a charge of −1, it has 4 S at 2.36 Å and 2 Se at 2.47 Å, where W had 4 S at 2.41 Å and 2 Se at 2.53 Å.", "The remaining notes are on the crystal's structure and ground state.", "The crystal's relaxation moved far from the starting structure."]}, "run_times": {"this_property": ["Our DFT code, r²SCAN single point, 2 runs (6 atoms): 7 s (72 k-points) and 13 s (320 k-points) on 4 vCPUs (AMD EPYC).", "Our DFT code, r²SCAN single point with band energies, 3 runs (6 atoms): from 6 s (180 k-points, bands at 4 k-points) to 18 s (72 k-points, bands at 165 k-points) on 4 vCPUs (AMD EPYC), summing to 33 s.", "Our DFT code, HSE06 single point with band energies (6 atoms, 144 k-points, bands at 3 k-points): 67 s on 16 vCPUs (AMD EPYC).", "Our DFT code, r²SCAN DFPT Γ-point phonons, permittivity and Born charges with their ground state (6 atoms, 140 k-points, further k-points of its own for the field's response): 30 s on 16 vCPUs (AMD EPYC).", "pydefect, finite-size charge corrections, 14 runs: 1 to 3 s each on 4 vCPUs, summing to 30 s.", "Our DFT code, HSE06 single point of the perfect supercell for the step to the valence-band top (48 atoms, 1 k-point): 17 s on 16 vCPUs (Intel Xeon).", "Our DFT code, HSE06 single point with band edges for the step to the valence-band top (6 atoms, 192 k-points): 16 s on 16 vCPUs (Intel Xeon).", "Its runs, timed or not, include those on the perfect crystal, and the semilocal search for the defect's structures."]}}